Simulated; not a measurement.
{"material": "Cu(111) on IrSi(011) (MnP structure)", "family": "metal films on silicides and a germanide", "design": {"metal": "Cu(111)", "substrate": "IrSi(011)"}, "interface": "Cu(111) on IrSi(011) (MnP structure)", "metal_structure": "fcc", "model": "A clean film on a clean face, at 0 K. It is strained to a common cell with at least six of its atoms to a layer, and never to a smaller one or a multiple of that, even where the two lattices match, so it usually meets the face at many different sites. The work of adhesion is the work to part them, or twice the metal's surface energy if that is less. The contact angle follows from it by the Young–Dupré equation.", "method": "r²SCAN+rVV10 with PAW at 450 eV, in the DFT code. The learned potential PET-MAD searched for the face's reconstruction and the film's placing, and DFT relaxed the lowest that it found, with the ceramic's lower half held and the film's outer layers rigid. There is no dipole correction. Each material's crystal and surface energy, and an insulator's band edges, were calculated once beforehand, and aren't among this design's timed runs.", "check_against_measurements": {"summary": "No measurement of wetting was found for these crystals, so the values are unchecked. On insulating oxides and halides, the same method's changes were 0.73 J/m² off, against 0.84 for predicting none.", "properties": {}}, "work_of_adhesion_J_per_m2": 3.16, "work_to_part_J_per_m2": 3.16, "work_to_part_before_sides_relax_J_per_m2": 3.43, "work_to_part_by_PET_MAD_J_per_m2": 2.61, "given_back_as_sides_relax_J_per_m2": {"film": 0.14, "ceramic": 0.13}, "contact_angle_degrees": 45, "metal_surface_energy_J_per_m2": 1.85, "ceramic_surface_energy_mean_of_both_faces_J_per_m2": 2.0, "first_layer_above_highest_ceramic_atom_angstrom": 1.74, "first_layer_to_nearest_ceramic_atom": {"Cu–Si": {"least_angstrom": 2.21, "mean_angstrom": 2.53, "film_atoms": 14, "film_atoms_near_the_least": 9, "near_means_within_angstrom": 0.35}, "Cu–Ir": {"least_angstrom": 2.62, "mean_angstrom": 2.77, "film_atoms": 14, "film_atoms_near_the_least": 14, "near_means_within_angstrom": 0.35}}, "in_the_top_angstrom_of_a_cell_of_the_bare_face": "2 Si and 4 Ir", "area_angstrom2": 78.1, "film_principal_strains": [0.0289, -0.0128], "angle_as_laid_between_film_shortest_in_plane_bond_and_face_shortest_repeat_degrees": 23.0, "k_mesh": [3, 3, 1], "crystals": ["IrSi is indexed in Pnma, with a = 5.536 Å, b = 3.232 Å, c = 6.268 Å, as DFT relaxed it. It started from the Crystallography Open Database's entry 1527672, which PET-MAD relaxed first."], "structure_relaxed_by_PET_MAD": {"cell_angstrom": [[5.536, 7.052, 0.0], [-5.536, 7.052, 0.0], [0.0, 0.0, 26.095]], "elements": ["Si", "Si", "Si", "Si", "Ir", "Ir", "Ir", "Ir", "Ir", "Ir", "Ir", "Ir", "Si", "Si", "Si", "Si", "Si", "Si", "Si", "Si", "Ir", "Ir", "Ir", "Ir", "Ir", "Ir", "Ir", "Ir", "Si", "Si", "Si", "Si", "Si", "Si", "Si", "Si", "Ir", "Ir", "Ir", "Ir", "Ir", "Ir", "Ir", "Ir", "Si", "Si", "Si", "Si", "Cu", "Cu", "Cu", "Cu", "Cu", "Cu", "Cu", "Cu", "Cu", "Cu", "Cu", "Cu", "Cu", "Cu", "Cu", "Cu", "Cu", "Cu", "Cu", "Cu", "Cu", "Cu", "Cu", "Cu", "Cu", "Cu", "Cu", "Cu", "Cu", "Cu", "Cu", "Cu", "Cu", "Cu", "Cu", "Cu", "Cu", "Cu", "Cu", "Cu", "Cu", "Cu", "Cu", "Cu", "Cu", "Cu", "Cu", "Cu", "Cu", "Cu", "Cu", "Cu", "Cu", "Cu", "Cu", "Cu"], "positions_angstrom": [[-0.994, 12.739, 5.501], [-0.994, 5.687, 5.501], [-1.772, 9.214, 5.5], [3.764, 9.214, 5.5], [0.044, 0.661, 6.12], [0.044, 7.713, 6.12], [2.728, 4.188, 6.122], [-2.808, 4.188, 6.122], [-0.076, 10.715, 6.328], [-0.076, 3.663, 6.328], [-2.688, 7.189, 6.325], [2.848, 7.189, 6.325], [1.053, 5.709, 6.996], [1.053, 12.761, 6.996], [-3.817, 9.235, 6.997], [1.719, 9.235, 6.997], [-1.02, 7.21, 8.15], [4.516, 7.21, 8.15], [-1.746, 10.736, 8.152], [-1.746, 3.684, 8.152], [0.01, 2.192, 8.902], [0.01, 9.244, 8.902], [2.758, 5.718, 8.902], [-2.778, 5.718, 8.902], [-0.006, 12.294, 9.139], [-0.004, 5.243, 9.146], [-2.76, 8.754, 9.175], [2.776, 8.76, 9.149], [-4.476, 7.248, 9.953], [1.04, 7.244, 9.978], [1.71, 3.728, 9.961], [1.732, 10.79, 9.907], [3.775, 5.213, 11.014], [-1.719, 5.276, 11.038], [-1.044, 8.713, 11.046], [-1.007, 1.696, 11.012], [0.027, 3.755, 11.868], [0.017, 10.789, 11.79], [-2.798, 7.258, 11.974], [2.753, 7.274, 11.842], [-0.046, 13.74, 11.965], [-0.02, 6.741, 12.086], [-2.734, 10.21, 11.995], [2.829, 10.238, 11.936], [0.921, 1.7, 12.646], [1.02, 8.823, 12.592], [1.839, 5.24, 12.644], [-3.77, 5.179, 12.589], [-1.431, 6.982, 14.362], [-0.95, 9.542, 14.189], [-2.918, 11.038, 14.51], [0.484, 5.414, 14.506], [1.376, 10.512, 14.374], [-0.528, 12.074, 14.249], [-2.554, 13.519, 14.42], [0.918, 7.87, 14.607], [1.783, 13.164, 14.614], [-0.237, 14.588, 14.458], [3.278, 8.931, 14.304], [-3.262, 8.569, 14.502], [0.131, 17.073, 14.461], [3.692, 11.494, 14.236], [-0.954, 5.59, 16.459], [-0.542, 8.132, 16.49], [-2.446, 9.671, 16.512], [-4.466, 11.136, 16.516], [1.854, 9.145, 16.485], [-0.124, 10.65, 16.404], [-2.06, 12.184, 16.484], [1.472, 6.576, 16.546], [2.247, 11.649, 16.48], [0.242, 13.165, 16.499], [-1.717, 14.706, 16.468], [2.679, 14.215, 16.556], [0.679, 15.692, 16.485], [4.204, 10.144, 16.436], [-0.398, 4.234, 18.54], [-0.002, 6.752, 18.54], [-1.979, 8.263, 18.54], [-3.956, 9.774, 18.54], [2.37, 7.76, 18.54], [0.393, 9.271, 18.54], [-1.584, 10.782, 18.54], [-3.561, 12.293, 18.54], [2.766, 10.278, 18.54], [0.789, 11.789, 18.54], [-1.188, 13.3, 18.54], [3.161, 12.797, 18.54], [1.184, 14.308, 18.54], [-0.793, 15.819, 18.54], [-1.452, 6.92, 20.595], [-1.057, 9.439, 20.595], [-3.034, 10.95, 20.595], [0.525, 5.409, 20.595], [1.316, 10.446, 20.595], [-0.661, 11.957, 20.595], [-2.638, 13.468, 20.595], [0.92, 7.928, 20.595], [1.711, 12.964, 20.595], [-0.266, 14.476, 20.595], [3.293, 8.935, 20.595], [-3.429, 8.431, 20.595], [0.13, 16.994, 20.595], [3.688, 11.453, 20.595]]}, "structure_relaxed_by_DFT": {"cell_angstrom": [[5.536, 7.052, 0.0], [-5.536, 7.052, 0.0], [0.0, 0.0, 26.095]], "elements": ["Si", "Si", "Si", "Si", "Ir", "Ir", "Ir", "Ir", "Ir", "Ir", "Ir", "Ir", "Si", "Si", "Si", "Si", "Si", "Si", "Si", "Si", "Ir", "Ir", "Ir", "Ir", "Ir", "Ir", "Ir", "Ir", "Si", "Si", "Si", "Si", "Si", "Si", "Si", "Si", "Ir", "Ir", "Ir", "Ir", "Ir", "Ir", "Ir", "Ir", "Si", "Si", "Si", "Si", "Cu", "Cu", "Cu", "Cu", "Cu", "Cu", "Cu", "Cu", "Cu", "Cu", "Cu", "Cu", "Cu", "Cu", "Cu", "Cu", "Cu", "Cu", "Cu", "Cu", "Cu", "Cu", "Cu", "Cu", "Cu", "Cu", "Cu", "Cu", "Cu", "Cu", "Cu", "Cu", "Cu", "Cu", "Cu", "Cu", "Cu", "Cu", "Cu", "Cu", "Cu", "Cu", "Cu", "Cu", "Cu", "Cu", "Cu", "Cu", "Cu", "Cu", "Cu", "Cu", "Cu", "Cu", "Cu", "Cu"], "positions_angstrom": [[-0.994, 12.739, 5.501], [-0.994, 5.687, 5.501], [-1.772, 9.214, 5.5], [3.764, 9.214, 5.5], [0.044, 0.661, 6.12], [0.044, 7.713, 6.12], [2.728, 4.188, 6.122], [-2.808, 4.188, 6.122], [-0.076, 10.715, 6.328], [-0.076, 3.663, 6.328], [-2.688, 7.189, 6.325], [2.848, 7.189, 6.325], [1.053, 5.709, 6.996], [1.053, 12.761, 6.996], [-3.817, 9.235, 6.997], [1.719, 9.235, 6.997], [-1.02, 7.21, 8.15], [4.516, 7.21, 8.15], [-1.746, 10.736, 8.152], [-1.746, 3.684, 8.152], [0.01, 2.192, 8.902], [0.01, 9.244, 8.902], [2.758, 5.718, 8.902], [-2.778, 5.718, 8.902], [-0.017, 12.309, 9.166], [-0.013, 5.251, 9.17], [-2.751, 8.77, 9.204], [2.784, 8.774, 9.174], [-4.47, 7.267, 9.918], [1.054, 7.264, 9.938], [1.7, 3.746, 9.935], [1.72, 10.809, 9.868], [3.764, 5.217, 11.016], [-1.745, 5.283, 11.04], [-1.031, 8.704, 11.044], [-0.987, 1.706, 11.016], [0.024, 3.783, 11.868], [0.021, 10.798, 11.765], [-2.795, 7.276, 11.988], [2.764, 7.293, 11.84], [-0.036, 13.734, 11.918], [-0.006, 6.72, 12.021], [-2.734, 10.196, 11.951], [2.821, 10.222, 11.875], [0.915, 1.712, 12.616], [1.013, 8.819, 12.552], [1.848, 5.243, 12.615], [-3.76, 5.18, 12.55], [-1.427, 6.978, 14.296], [-0.958, 9.55, 14.144], [-2.93, 11.029, 14.453], [0.46, 5.4, 14.444], [1.366, 10.514, 14.309], [-0.538, 12.078, 14.175], [-2.564, 13.515, 14.38], [0.909, 7.858, 14.544], [1.784, 13.176, 14.552], [-0.257, 14.577, 14.393], [3.252, 8.92, 14.221], [-3.255, 8.569, 14.448], [0.116, 17.063, 14.422], [3.682, 11.485, 14.185], [-0.954, 5.585, 16.394], [-0.544, 8.128, 16.414], [-2.442, 9.663, 16.441], [-4.464, 11.129, 16.454], [1.856, 9.132, 16.408], [-0.12, 10.643, 16.343], [-2.06, 12.174, 16.414], [1.466, 6.562, 16.474], [2.25, 11.643, 16.41], [0.243, 13.152, 16.42], [-1.716, 14.699, 16.405], [2.679, 14.208, 16.487], [0.682, 15.679, 16.414], [4.2, 10.131, 16.374], [-0.402, 4.233, 18.46], [-0.007, 6.752, 18.46], [-1.984, 8.263, 18.46], [-3.961, 9.774, 18.46], [2.365, 7.759, 18.46], [0.388, 9.27, 18.46], [-1.589, 10.781, 18.46], [-3.566, 12.292, 18.46], [2.761, 10.278, 18.46], [0.784, 11.789, 18.46], [-1.193, 13.3, 18.46], [3.156, 12.796, 18.46], [1.179, 14.307, 18.46], [-0.798, 15.818, 18.46], [-1.457, 6.92, 20.516], [-1.062, 9.438, 20.516], [-3.039, 10.949, 20.516], [0.52, 5.408, 20.516], [1.311, 10.446, 20.516], [-0.666, 11.957, 20.516], [-2.643, 13.468, 20.516], [0.916, 7.927, 20.516], [1.706, 12.964, 20.516], [-0.271, 14.475, 20.516], [3.288, 8.934, 20.516], [-3.434, 8.431, 20.516], [0.125, 16.994, 20.516], [3.684, 11.453, 20.516]]}, "run_times": ["search of a film's placings with PET-MAD (104 atoms): 74 s on 16 vCPUs (AMD EPYC).", "r²SCAN+rVV10 relaxation of a slab, 5 runs (48 to 104 atoms): 45 to 217 s each on 16 vCPUs (AMD EPYC, Intel Xeon)."]}